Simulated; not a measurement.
{"formula": "Zr2Ni2Au", "space_group": "P4/mbm", "property": "relaxed structure and formation energy", "method": {"name": "r²SCAN", "program": "our DFT code", "known_error": "On alloys and other crystals with few anions or none in our tests, it missed measured formation enthalpies by 0.05 eV per atom and volumes by 1.5% on average. Its competing phases and elements may have used any of our builds. Put on one zero, their energies agreed within 0.13 meV per atom in nine of ten, but about one magnetic run in fifty ended in another state."}, "notes": ["A learned potential took the relaxation's first steps, and DFT finished it. No distortion of lower symmetry was looked for, except any that an order of spins or orbitals brings, so the crystal may be unstable against one.", "The values with spin–orbit coupling rest on a further run, with no atom moved. All the others leave it out. In our tests on six compounds, our DFT code and VASP differed by 0.01 eV per atom on average in the coupling's effect on the formation energy.", "The hull is built from a list of measured and predicted phases of these elements, in the same method. Most of those were relaxed by a learned potential and then loosely by DFT, which in a few left the potential's cell as it was.", "In our tests the cohesive energies of 22 transition metals missed by 0.4 eV per atom on average, and a compound carries its elements' errors in proportion.", "The states at the Fermi level are averaged over about 0.1 eV.", "The formation energy is relative to ω-Zr (lower in r²SCAN than its usual form), ferromagnetic fcc Ni and fcc Au.", "Our list of phases has no other structure of this formula, so none was compared."], "structure": {"cell": {"a": 7.005, "c": 3.309}, "sites": [["Zr", "4g", 0.1735, 0.6735, 0], ["Ni", "4h", 0.3758, 0.8758, 0.5], ["Au", "2b", 0, 0, 0.5]], "relaxed_in": "r²SCAN", "before_relaxation": {"source": "a calculated one from the Open Quantum Materials Database", "space_group": "P4/mbm", "cell": {"a": 7.051, "c": 3.334}, "sites": [["Zr", "4g", 0.1739, 0.6739, 0], ["Ni", "4h", 0.3763, 0.8763, 0.5], ["Au", "2b", 0, 0, 0.5]]}}, "values": {"formation_energy_eV_per_atom": -0.57, "energy_above_hull_meV_per_atom": 0, "cohesive_energy_eV_per_atom": 5.39, "band_gap_eV": 0.0, "states_at_fermi_level_per_eV_per_atom": 0.55, "unenhanced_sommerfeld_coefficient_mJ_per_K2_per_mol_of_atoms": 1.3, "density_g_per_cm3": 10.16, "volume_Å3_per_atom": 16.24, "magnetic_order": "none", "formation_energy_with_spin_orbit_eV_per_atom": -0.585, "band_gap_with_spin_orbit_eV": 0.0, "states_at_fermi_level_with_spin_orbit_per_eV_per_atom": 0.53, "dimensions_of_bonding": 3, "is_polar": false, "nearest_neighbours_Å": {"Ni–Ni": 2.46, "Zr–Ni": 2.6, "Ni–Au": 2.77}, "neighbours": {"Zr": "6 Ni (2 at 2.60 and 4 at 2.68 Å), 4 Au at 3.07 Å and 2 Zr at 3.31 Å", "Ni": "1 Ni at 2.46 Å, 6 Zr (2 at 2.60 and 4 at 2.68 Å) and 2 Au at 2.77 Å", "Au": "4 Ni at 2.77 Å, 8 Zr at 3.07 Å and 2 Au at 3.31 Å"}, "lowest_mixture_of_other_formulas": [{"formula": "ZrNi", "space_group": "Cmcm", "share_of_atoms": 0.38, "formation_energy_eV_per_atom": -0.456, "structure_is_from": "the Materials Project"}, {"formula": "Zr7Au10", "space_group": "Cmce", "share_of_atoms": 0.34, "formation_energy_eV_per_atom": -0.652, "structure_is_by_analogy": true}, {"formula": "ZrNi3", "space_group": "P6_3/mmc", "share_of_atoms": 0.28, "formation_energy_eV_per_atom": -0.441, "structure_is_from": "the Materials Project"}], "energy_above_that_mixture_meV_per_atom": -51}, "notes_on_the_results": {"notes": ["The relaxed crystal is itself among the listed phases, one from OQMD.", "No lower state came from starting with parallel or opposed spins."]}, "run_times": {"relaxation_and_ground_state": ["The learned potential PET-OMat, first guess at the structure, which DFT may not use (10 atoms): 13 s on 4 vCPUs (AMD EPYC).", "Our DFT code, r²SCAN single point, 10 runs: from 10 s (10 atoms, 192 k-points, light settings) to 49 s (20 atoms, 96 k-points, spin-polarised, light settings) on 4 vCPUs (AMD EPYC), summing to 4.4 min.", "Our DFT code, r²SCAN single point (20 atoms, 96 k-points, spin-polarised, light settings): 15 s on 16 vCPUs (AMD EPYC).", "Our DFT code, r²SCAN relaxation (10 atoms, 224 k-points, 5 steps): 18 s on 4 vCPUs (AMD EPYC).", "Our DFT code, r²SCAN single point with band energies (10 atoms, 256 k-points, bands at 158 k-points): 13 s on 16 vCPUs (AMD EPYC).", "Our DFT code, r²SCAN single point with density of states (10 atoms, 108 k-points, 864-point k-mesh for the density of states): 21 s on 4 vCPUs (AMD EPYC).", "Our DFT code, r²SCAN+SOC single point with density of states (10 atoms, 108 k-points, 864-point k-mesh for the density of states): 21 s on 16 vCPUs (AMD EPYC).", "Together these used 34 vCPU-minutes."]}}